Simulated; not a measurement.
{"step": "SiH2I2* → SiHI2* + H*", "covered_by": "acac*, 3 in the cell, or 1.9 a nm²", "abbreviations": {"acac": "acetylacetonate, C5H7O2"}, "face": "NiSi(111)", "about": "Part of a network of reactions for the thermal atomic layer deposition of NiSi on itself. The slab was cut from the crystal at rev-vdW-DF2's lattice (a = 5.156, b = 3.364, c = 5.600 Å), and is 8.2 Å thick, with its lowest 57% of atoms held and Ni and Si outermost. In rev-vdW-DF2 it had the lowest surface energy, by only 1 to 3%, of 39 endings of 9 low-index faces that aren't polar, each in its smallest cell, at chemical potentials midway between those of the film's equilibria with its two neighbouring solids. In rev-vdW-DF2's tests of this slab with Cl, CO and an adatom, a finer k-mesh than the energies' moved an energy of adsorption by up to 0.01 eV (0.8%), a wider cell (where the site was the same) by 0.009 eV (0.7%), and more held layers by 0.03 eV (2.3%), where the percentages are of those energies' mean size.", "method": "Plane-wave PAW DFT in our DFT code. rev-vdW-DF2 made the structures and vibrations, from starts that learned potentials proposed, and r²SCAN+rVV10, optB88-vdW and RPBE are single points on those structures. optB88-vdW is close kin to rev-vdW-DF2, so their agreement shows little. RPBE has no dispersion, so it binds large fragments too weakly, to the slab and to each other. A star marks what is adsorbed. Energies are electronic, with no zero-point energy unless they say so. PET-MAD ran with D3 dispersion. The slab is Ni56Si64, with its lowest 68 atoms held, in a cell of 1.54 nm² by 25 Å, with a dipole correction. Its k-mesh is 2×2 shifted for structures and 3×3 shifted for energies, which are extrapolated from a Gaussian smearing of 0.2 eV. Each energy had a search for lower electronic states. rev-vdW-DF2's also tested for a magnet, and the other methods have spin only where it found one. In a bond or a structure the slab's atoms are marked (s) and the layer's (l), and z is from the slab's highest atom under the layer alone. Atoms count as bonded within 1.22 times the sum of their covalent radii plus 0.1 Å, and hollows of different stacking aren't told apart. Wavenumbers are with the slab held still, so by the reduced mass the stretch of a bond to one of its atoms is too low, by up to about half where that atom is much the lighter. The layer is held still too, so the stretch of a heavy atom's bond to one of its light atoms can be several times too low. The layer's copies are spectators, and whatever the equation names is added to them. Every structure has that same count, which stay whole on the slab but are arranged anew, and its energy is taken against the layer alone, as its own search arranged it, which needn't be the lowest way. What is added can squeeze the spectators into the rest of a small cell, which can cost more than on a wide face at this coverage. Only a metal atom that is added, bare or in a complex, may bond to spectators, and not if one of its ligands is their like. Any other bond to one counts as another species, and so as another step. Whether such a layer would form, or last at a process's temperature, isn't tested here. Each reactant and product is at its lowest found, in a cell of its own with the whole layer. But SiH2I2* was sought by landing the free molecule, so a lower form may lie behind a barrier. A path may pass through such a form, and the values still count from the given one.", "the_layer_alone_in_rev-vdW-DF2": {"copies_by_their_bonds": {"C to 1 Ni; C to 1 Si; O to 1 Si (×2)": 2, "C to 1 Si (×2); O to 1 Ni; O to 1 Si": 1}}, "search": "The learned potential PET-MAD began 18 scans and 40 guesses with the bonds half made, tried tops in 112 further arrangements of the spectators, and refined the lowest. DFT tried 3 of its lowest paths, and a lower one may exist. Moves between sites, of the spectators too, are taken to be faster than the step.", "known_errors": ["Against 15 barriers of small molecules on Ru, Rh, Ir and NiAl, derived from measurements (three are those of functionals that match molecular beams, one of them RPBE), the mean absolute error was 0.41 eV (46% of the mean size) in rev-vdW-DF2, 0.50 (55%) in r²SCAN+rVV10, 0.35 (39%) in optB88-vdW and 0.16 (18%) in RPBE. On average rev-vdW-DF2 put the 7 from the gas 0.56 eV (77%) too low, the 5 splittings on the surface 0.29 eV (31%) too low and the 3 recombinations 0.28 eV (22%) too high. In rev-vdW-DF2, 29 differences between them of over 0.2 eV (0.87 on average) were 58% off, and 86% had the right sign. So rev-vdW-DF2 missed our pass mark (0.2 eV and 25%, with differences under 50% off and 85% right in sign). RPBE met it. Trends between faces are barely tested. No measured case had a halogen, a precursor or a large ligand, or was on Mo or a silicide.", "That check is of clean faces. Among spectators only two values were checked, water's binding among O on Ru and CO's barrier to burning among O on Rh (with 0.44 of a layer, against the measured 0.5), and the mean absolute error was 0.18 eV (20% of the mean size) in rev-vdW-DF2, 0.33 (37%) in r²SCAN+rVV10, 0.18 (21%) in optB88-vdW and 0.27 (30%) in RPBE. These are too few for a pass.", "A lower arrangement may exist. A fragment that is no step's reactant has seldom had such a start.", "Of 161 random states and tops on covered faces, a search twice as long from another seed found one lower by over 0.1 eV for 29 (18%), by 1.12 eV at most, and only a higher one for 25. It found one for 1 of the 2 that had none.", "In 14 random cases with no spin in the narrower cells, VASP's r²SCAN+rVV10 gave the saddles' heights over their two ends within 0.008 eV of this program's on average (1.0% of their mean size), and 0.04 eV at worst."], "outcome": "The top is a saddle that was converged on DFT's forces, with a negative curvature along its mode. DFT relaxations from its two sides gave the structures before and after it. Those could stop at 0.05 eV/Å, so either may be a shelf and no true minimum. The saddle's mode hardly changes the reacting Si–H distance, so it's mainly another motion, such as a turn, a slide or an approach to the slab.", "top_above_the_reactants_eV": {"covered": {"rev-vdW-DF2": 0.13, "r²SCAN+rVV10": 0.11, "optB88-vdW": 0.21, "RPBE": 0.32, "range": "0.21 eV, 109% of their mean size (0.10 eV without RPBE)"}}, "top_above_the_free_molecule_eV": {"covered": {"rev-vdW-DF2": -0.51, "r²SCAN+rVV10": -0.56, "optB88-vdW": -0.6, "RPBE": 0.74, "range": "1.34 eV, 222% of their mean size (0.09 eV without RPBE)", "signs": "differ, but only by RPBE's"}}, "top_above_the_products_eV": {"covered": {"rev-vdW-DF2": 1.22, "r²SCAN+rVV10": 1.36, "optB88-vdW": 1.25, "RPBE": 1.2, "range": "0.16 eV, 13% of their mean size (0.14 eV without RPBE)"}}, "reaction_energy_eV": {"covered": {"rev-vdW-DF2": -1.09, "r²SCAN+rVV10": -1.26, "optB88-vdW": -1.04, "RPBE": -0.88, "range": "0.38 eV, 36% of their mean size (0.22 eV without RPBE)", "signs": "agree"}, "clean": {"rev-vdW-DF2": -1.38, "r²SCAN+rVV10": -1.54, "optB88-vdW": -1.3, "RPBE": -1.2}}, "rates": {"about": "By transition-state theory, at kT/h over the highest in free energy of the top and the two sides, with no tunnelling, diffusion or count of equivalent paths. Where two fragments meet, a constant is per site, and is to be multiplied by both coverages. The adsorbate's atoms vibrate harmonically on a rigid slab, with imaginary modes and those under 50 cm⁻¹ raised to that, which understates the entropy of what is loosely bound. They leave out the layer's own vibrations and the entropy of its arrangements.", "°C": [200, 300, 400], "forward": {"rev-vdW-DF2_zero_point_change_to_the_top_eV": -0.04, "rev-vdW-DF2_prefactor_over_the_top_at_300_°C_per_s": "1.7e+12", "log10_rate_constant_per_s": {"rev-vdW-DF2": [11.3, 11.5, 11.6], "r²SCAN+rVV10": [11.6, 11.7, 11.8], "optB88-vdW": [10.4, 10.7, 11.0], "RPBE": [9.3, 9.8, 10.2], "range": [2.3, 1.9, 1.6], "range_without_RPBE": [1.2, 1.0, 0.8]}}, "backward": {"rev-vdW-DF2_zero_point_change_to_the_top_eV": -0.02, "rev-vdW-DF2_prefactor_over_the_top_at_300_°C_per_s": "2.7e+12", "log10_rate_constant_per_s": {"rev-vdW-DF2": [-0.4, 1.8, 3.4], "r²SCAN+rVV10": [-1.9, 0.6, 2.3], "optB88-vdW": [-0.8, 1.5, 3.2], "RPBE": [-0.2, 2.0, 3.6], "range": [1.7, 1.4, 1.3], "range_without_RPBE": [1.5, 1.2, 1.1]}}, "from_the_gas": {"about": "Of an ideal gas that is trapped at every collision, and then either leaves or takes this step, on 15 sites a nm². It assumes a free way to where the path begins, which may be a ready hole in the layer, so the real chance may be orders of magnitude lower.", "collisions_per_site_and_s_at_10_Pa": [4800.0, 4400.0, 4000.0], "log10_chance_per_collision_if_the_way_in_is_free": {"rev-vdW-DF2": [-0.2, -0.6, -1.0], "r²SCAN+rVV10": [-0.1, -0.3, -0.7], "optB88-vdW": [0.0, -0.2, -0.5], "RPBE": [-13.0, -11.5, -10.4], "range": [13.0, 11.3, 9.9], "range_without_RPBE": [0.2, 0.4, 0.5]}}}, "in_rev-vdW-DF2": {"apart": {"SiH2I2*": "no bond to the slab", "H*": "H to 1 Si", "SiHI2*": "Si to 1 Si"}, "along_the_path": {"before": {"eV_against_the_top_on_the_structures_mesh": -0.08, "parting_Si2–H4_Å": 1.49, "bonded": "it lies clear of the slab"}, "top": {"eV_against_the_top_on_the_structures_mesh": 0.0, "parting_Si2–H4_Å": 1.5, "bonded": "H to 1 Ni"}, "after": {"eV_against_the_top_on_the_structures_mesh": -0.41, "parting_Si2–H4_Å": 2.65, "bonded": "Si to 1 Ni and 1 Si; H to 1 Ni; H to 1 Si"}}, "at_the_top": {"bonds_to_the_slab_Å": {"H3–Ni(s)": [1.78]}, "own_bonds_Å": {"I1–Si2": 2.49, "Si2–H3": 1.55, "Si2–H4": 1.5, "Si2–I5": 2.48}, "bader_charge_e": -0.09, "bader_charges_e": {"I1": -0.47, "Si2": 2.03, "H3": -0.57, "H4": -0.62, "I5": -0.46}, "work_function_eV": {"the_layer_alone": 3.85, "with_it": 4.11}, "wavenumbers_cm-1": "21i 26 28 38 48 70 166 263 344 566 591 655 939 1677 2073", "to_the_nearest_spectators_Å": ["I1–H(l) 3.05", "I1–H(l) 3.28", "I5–O(l) 3.46"]}}, "notes": ["SiH2I2* is bound differently on the clean face (I to 1 Si), so the two faces' values are of unlike states.", "Some of the clean face's values are from a cell of another width.", "The clean face's top is no saddle.", "Where a top lies below the reactants or the products, the barrier is only the rise to the higher of those.", "In RPBE the reactant lies above the free molecule at this structure, so barriers and rates from that state mean little there."], "doubts": ["Some of these results are doubtful; see the notes after them."], "notes_on_the_results": {"doubts": ["In rev-vdW-DF2 1 of 3 starts of SiH2I2* on the clean face didn't stay as they were. The lowest of those became SiH2I* + I*, 1.44 eV below the given state, which may be short-lived.", "In rev-vdW-DF2 1 of 5 starts of SiHI2* on the clean face didn't stay as they were. The lowest of those became SiI2* + H*, 0.13 eV below the given state, which may be short-lived."]}, "run_times": ["a search for a fragment's layers with the learned potential PET-MAD (190 atoms): 1,984 s on 16 vCPUs (AMD EPYC).", "anneals by molecular dynamics, and relaxations with a learned potential, and not DFT (162 atoms): 159 s on one shared H100.", "relaxations with a learned potential, and not DFT (162 atoms): 2 s on one shared H100.", "rev-vdW-DF2 relaxation of a slab in our DFT code, 4 runs (162 atoms): 160 to 664 s each on 16 vCPUs (AMD EPYC).", "rev-vdW-DF2 single point on a slab in our DFT code, with a search for lower electronic states, 4 runs (162 to 167 atoms): 59 to 921 s each on 16 vCPUs (AMD EPYC).", "a search for a fragment's poses with the learned potential PET-MAD (125 atoms): 638 s on 16 vCPUs (Intel Xeon).", "a search for a step's saddles with the learned potential PET-MAD, 2 runs (125 to 167 atoms): 3,175 to 6,249 s each on 16 vCPUs (AMD EPYC).", "a search for a fragment's poses among spectators with the learned potential PET-MAD (167 atoms): 2,697 s on 16 vCPUs (Intel Xeon).", "rev-vdW-DF2 search for a saddle and its ends in our DFT code, with the learned potential PET-MAD choosing the steps (167 atoms): 8,659 s on 16 vCPUs (Intel Xeon).", "r²SCAN+rVV10 single point on a slab in our DFT code, with a search for lower electronic states, 2 runs (162 to 167 atoms): 288 to 350 s each on 16 vCPUs (AMD EPYC).", "optB88-vdW single point on a slab in our DFT code, with a search for lower electronic states, 2 runs (162 to 167 atoms): 77 to 91 s each on 16 vCPUs (AMD EPYC).", "RPBE single point on a slab in our DFT code, with a search for lower electronic states, 2 runs (162 to 167 atoms): 61 to 103 s each on 16 vCPUs (AMD EPYC, Intel Xeon).", "rev-vdW-DF2 force constants of an adsorbate by finite differences in our DFT code (167 atoms): 2,214 s on 16 vCPUs (Intel Xeon)."]}